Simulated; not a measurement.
{"film": "amorphous HfO₂", "guest": "Au", "charge": "+1", "method": "Plane-wave PAW DFT in our DFT code, at Γ, in fixed periodic cells with one added atom of the guest. Many starts were proposed by a learned potential, and r²SCAN found every structure here, with a cutoff of 330 eV, coarse grids and a held total spin. Energies are single points at those structures, with a free spin and the program's search for lower electronic states, in r²SCAN, r²SCAN+rVV10 and PBEsol at 570 eV, and in HSE06 and DD-PBE0 at 510 eV. (The cutoffs are smooth, and the program's warnings quote their upper ends, 10% higher.) Another method may prefer another site, spin or path than r²SCAN's. DD-PBE0 is PBE0 with 1/ε∞ of exact exchange, here 0.23. A full shell with a wide gap was tested for a magnetic state only in r²SCAN. There is no spin–orbit coupling, and no thermal or zero-point term. A cell's highest filled and lowest empty Kohn–Sham levels are given where they lie at the guest, shifted for its images, which can put them outside the gap.", "cells": "The film is modelled by 6 periodic cells, with no surface, which were chosen from 12 for a low energy and a wide gap. First the learned potential PET-MAD-S 1.6 quenched them from the melt at a median rate of about 70 K/ps, with springs to keep hot anions from pairing. r²SCAN, in an earlier build of our DFT code, then aged each by keeping whichever of over 100 local disturbances lowered it, and r²SCAN+rVV10 relaxed it to zero stress. This record uses 4 of them.", "check_against_measurements": "This film and charge haven't been checked. In the method's main check, which it missed, singly charged ions' barriers in SiO₂ and As₂Se₃ were about a quarter too low. Six looser comparisons were from 56% too low to 31% too high, and four disputed or doubtful measurements were missed by factors of 2 to 9.", "known_errors": "Cells' barriers scatter by a median 21% of their mean. A missed chain leaves a barrier too high, and a missed site too low. Searched twice as hard from another seed, 11 barriers under 2.8 eV moved by a mean of 7% (37% at worst). Higher ones are usually too high: 11 moved by a mean of 12% (39% at worst), mostly downwards. The RPA, at r²SCAN's structures, differed from 113 full shells' barriers by a mean of 4%, and VASP's r²SCAN from 14 barriers by 1%. In cells four times as large, 9 barriers at charge +1 moved by a mean of 1.4%, and 3 other saddles weren't found again. Real films have rarer and deeper traps, and other defects, than a few small cells do.", "film_alone": {"atoms_in_a_cell": {"Hf": 36, "O": 72}, "density_g_per_cm3": 9.71, "r²SCAN_permittivity_at_Γ_as_a_median_of_three_cells": {"static": 19.0, "optical": 4.43}, "gap_at_Γ_eV": {"r²SCAN": 4.46, "r²SCAN+rVV10": 4.43, "PBEsol": 3.91, "HSE06": 5.57, "DD-PBE0": 6.14}}, "definitions": "A cell's barrier is the highest top on the lowest chain of hops found that takes the guest from its lowest site to a site at least 10 Å away, and counts from the lowest site. The search, in r²SCAN, pulled the guest from the low sites in many directions, ran elastic bands between some of them, converged the saddles that mattered, and relaxed to both sides of each. The other methods were run only at the first site and r²SCAN's one or two highest tops, so they can miss their own highest. It's that atom's own barrier, with no field and no other defect. The charge is the whole cell's, and the barrier has no correction for its images. The film's strain energy is that of its atoms as they stand, with the guest taken away, over the untouched film. Its lasting change compares the last site with the first, each emptied and relaxed. Two of the film's atoms count as bonded up to 0.33 Å over their covalent radii's sum, unless both are Si, Ge, B or P and they share two or more N, O or C neighbours. A bond is listed as broken or made only if their distance also changes by over 0.5 Å, and a metal's contacts with metals, Si or Ge aren't listed.", "this_charge's_mean_energy_over_the_stablest_at_mid-gap_eV": {"r²SCAN": 0.0, "HSE06": 0.0}, "mean_barrier_eV": {"r²SCAN": 3.48, "r²SCAN+rVV10": 3.5, "PBEsol": 2.96, "HSE06": 3.36, "DD-PBE0": 3.39}, "methods_spread_percent_of_r²SCAN's": 16, "methods_agree_on_the_cells'_order": true, "rates": {"about": "log₁₀ of the rate a second of such a move, from each method's mean barrier, with an assumed prefactor of 10¹³ a second, no field, and the film and the charge unchanged. An error of 0.2 eV is 1.5 powers of ten at 400 °C.", "100 °C": {"r²SCAN": -34.0, "r²SCAN+rVV10": -34.3, "PBEsol": -27.0, "HSE06": -32.4, "DD-PBE0": -32.8, "r²SCAN's_slowest_and_fastest_cells": [-42.5, -22.9]}, "400 °C": {"r²SCAN": -13.1, "r²SCAN+rVV10": -13.2, "PBEsol": -9.2, "HSE06": -12.2, "DD-PBE0": -12.4, "r²SCAN's_slowest_and_fastest_cells": [-17.8, -6.9]}}, "by_cell": {"cell 1": {"search": "12 paths that a learned potential proposed, 641 pulls and 31 bands met 148 sites and 54 converged saddles, in 17,295 force calls, of which the last 4,842 gained little or nothing.", "barrier_eV": {"r²SCAN": 3.17, "r²SCAN+rVV10": 3.18, "PBEsol": 2.74, "HSE06": 3.09, "DD-PBE0": 3.11}, "r²SCAN": {"lowest_site": {"film's_bonds_changed": {"broken": {"Hf–O": 8}, "made": {"Hf–O": 7}}, "neighbours_Å": "O 2.06, O 2.11, O 2.46", "guest's_Bader_charge_e": 0.41, "cell's_moment_μB": 0, "highest_filled_level": {"over_the_film's_valence_edge_eV": 0.61, "share_on_the_guest": 0.5}, "film's_strain_energy_eV": 1.14, "atoms_within_3.6_Å_of_the_guest_xyz": "O 1.64 -1.16 0.46; O -2.00 0.62 -0.28; O -1.01 -2.07 0.87; O 1.61 1.84 1.36; Hf -1.27 1.98 -1.58; Hf 0.70 -1.83 2.13; O 1.36 -0.86 -2.44; O -0.53 2.90 0.17; O 0.71 2.08 -2.04; O -1.10 -2.28 -1.98; O -1.59 0.01 -2.84; O -1.59 1.31 2.53; Hf -2.86 -1.26 -1.32; Hf 1.50 3.13 -0.40; O 0.31 -0.22 3.50; O 3.47 0.30 -0.50; Hf 0.07 2.46 2.58; Hf -0.54 -3.52 -0.44; Hf 2.99 -1.53 -1.27"}, "highest_top": {"distance_from_the_lowest_site_Å": 2.9, "film's_bonds_changed_since_then": {"broken": {"Hf–O": 11}, "made": {"Hf–O": 11}}, "neighbours_Å": "O 2.03, O 2.37, O 2.38, O 2.52, Hf 2.81", "guest's_Bader_charge_e": 0.39, "cell's_moment_μB": 0, "highest_filled_level": {"over_the_film's_valence_edge_eV": 0.39, "share_on_the_guest": 0.45}, "lowest_empty_level": {"over_the_film's_valence_edge_eV": 3.76, "share_on_the_guest": 0.32}, "film's_strain_energy_eV": 3.96, "atoms_within_3.6_Å_of_the_guest_xyz": "O 0.74 -0.29 -1.87; O -0.13 2.27 0.65; O -0.69 -1.92 1.23; O -2.49 -0.29 0.21; O 2.26 -0.97 1.14; Hf -2.20 1.59 0.74; O -1.11 1.09 2.49; Hf 2.67 -0.55 -1.10; Hf -0.09 -3.18 -0.41; O -1.37 1.66 -2.40; Hf 0.92 -1.80 2.51; Hf 0.66 1.54 -2.81; O 1.84 -2.56 -1.09"}, "hops": [{"top_eV": 1.34, "top_is": "the highest point of a pull or a band, as no saddle converged", "neighbours_at_the_top_Å": "O 2.15, O 2.17, O 2.30, O 2.38", "next_site_eV": 0.45, "neighbours_there_Å": "O 2.12, O 2.14, Hf 2.69", "guest_moves_Å": 0.6, "film's_largest_move_Å": 1.7, "lesser_sites_passed": 3}, {"top_eV": 1.0, "neighbours_at_the_top_Å": "O 2.20, O 2.37, Hf 2.80, Hf 3.06", "next_site_eV": 0.13, "neighbours_there_Å": "O 2.04, O 2.13, Hf 2.98", "guest_moves_Å": 0.7, "film's_largest_move_Å": 1.2}, {"top_eV": 3.17, "neighbours_at_the_top_Å": "O 2.03, O 2.37, O 2.38, O 2.52, Hf 2.81", "next_site_eV": 1.96, "neighbours_there_Å": "O 1.97, O 1.97, Hf 2.95, Hf 2.97", "guest_moves_Å": 3.0, "film's_largest_move_Å": 1.7, "lesser_sites_passed": 3}, {"top_eV": 2.83, "neighbours_at_the_top_Å": "O 2.02, O 2.13, O 2.30", "next_site_eV": 1.3, "neighbours_there_Å": "O 2.05, O 2.08, O 2.38, O 2.44, Hf 2.60, Hf 2.66", "guest_moves_Å": 2.0, "film's_largest_move_Å": 1.7, "lesser_sites_passed": 2}, {"top_eV": 1.82, "neighbours_at_the_top_Å": "O 2.04, O 2.27, O 2.42, O 2.49, Hf 2.65", "next_site_eV": 1.28, "neighbours_there_Å": "O 2.00, O 2.01, O 2.32, O 2.60", "guest_moves_Å": 3.7, "film's_largest_move_Å": 0.3, "lesser_sites_passed": 3}, {"top_eV": 2.04, "top_is": "a site with next to no barrier beside it", "neighbours_at_the_top_Å": "O 1.95, O 1.99, O 2.39, O 2.58, O 2.58", "next_site_eV": 2.04, "neighbours_there_Å": "O 1.95, O 1.99, O 2.39, O 2.58, O 2.58", "guest_moves_Å": 2.3, "film's_largest_move_Å": 0.4, "lesser_sites_passed": 1}], "film's_bonds_changed_at_the_end": {"broken": {"Hf–O": 6}, "made": {"Hf–O": 8}}, "lasting_change_in_the_film_eV": -0.1}}, "cell 2": {"search": "5 paths that a learned potential proposed, 1297 pulls and 33 bands met 392 sites and 94 converged saddles, in 41,471 force calls, of which the last 7,682 gained little or nothing. It had gone on from a lower site that was found after it first ended.", "barrier_eV": {"r²SCAN": 4.11, "r²SCAN+rVV10": 4.14, "PBEsol": 3.56, "HSE06": 3.96, "DD-PBE0": 4.02}, "r²SCAN": {"lowest_site": {"film's_bonds_changed": {"broken": {"Hf–O": 30}, "made": {"Hf–O": 35}}, "neighbours_Å": "O 2.00, O 2.04, O 2.60", "guest's_Bader_charge_e": 0.42, "cell's_moment_μB": 0, "highest_filled_level": {"over_the_film's_valence_edge_eV": 0.23, "share_on_the_guest": 0.51}, "film's_strain_energy_eV": -0.51, "atoms_within_3.6_Å_of_the_guest_xyz": "O -1.21 0.92 -1.30; O 0.94 -1.41 1.12; O 0.57 -1.75 -1.83; O -0.01 1.10 2.70; O -2.79 -0.41 1.01; O -1.68 2.28 1.19; Hf -1.88 0.52 2.59; Hf -1.19 2.93 -1.03; O 3.26 -0.71 -0.03; Hf -3.32 0.41 -0.77; O -1.69 -3.01 -0.31; O 2.69 0.87 -2.07; Hf 1.65 -3.06 -0.64; O -1.69 -1.62 2.69; Hf 1.76 -0.64 -3.05"}, "highest_top": {"distance_from_the_lowest_site_Å": 7.6, "film's_bonds_changed_since_then": {"broken": {"Hf–O": 8}, "made": {"Hf–O": 11}}, "neighbours_Å": "O 1.97, O 2.25, O 2.27, O 2.34, Hf 2.52", "guest's_Bader_charge_e": 0.38, "cell's_moment_μB": 0, "highest_filled_level": {"over_the_film's_valence_edge_eV": 0.05, "share_on_the_guest": 0.35}, "lowest_empty_level": {"over_the_film's_valence_edge_eV": 3.55, "share_on_the_guest": 0.24}, "film's_strain_energy_eV": 1.45, "atoms_within_3.6_Å_of_the_guest_xyz": "O -0.38 1.20 -1.52; O 0.04 -2.21 0.43; O 2.23 0.42 -0.13; O -0.04 0.43 2.30; Hf -1.28 -1.83 -1.15; O -2.27 -1.16 1.05; Hf -0.59 -1.51 2.35; Hf 2.11 0.71 1.90; O -2.12 2.07 0.44; Hf 1.61 1.69 -1.91; O 1.70 -1.41 2.12; O 0.87 3.09 -0.37; Hf -3.35 0.43 0.23; O -3.06 -0.78 -1.34; O -1.41 -0.84 -3.08; Hf -1.13 3.27 -0.96"}, "hops": [{"top_eV": 2.17, "top_is": "the highest point of a pull or a band, as no saddle converged", "neighbours_at_the_top_Å": "O 2.14, O 2.15, O 2.31, Hf 2.52", "next_site_eV": 0.06, "neighbours_there_Å": "O 2.00, O 2.03, O 2.58", "guest_moves_Å": 0.0, "film's_largest_move_Å": 0.7, "lesser_sites_passed": 1}, {"top_eV": 1.16, "neighbours_at_the_top_Å": "O 1.99, O 2.04, O 2.60", "next_site_eV": 0.23, "neighbours_there_Å": "O 2.07, O 2.08", "guest_moves_Å": 1.1, "film's_largest_move_Å": 2.5, "lesser_sites_passed": 1}, {"top_eV": 3.0, "top_is": "the highest point of a pull or a band, as no saddle converged", "neighbours_at_the_top_Å": "O 2.03, O 2.10, O 2.25, Hf 2.60, Hf 2.70", "next_site_eV": 2.0, "neighbours_there_Å": "O 2.27, O 2.28, O 2.43, O 2.48, O 2.48, O 2.52, Hf 2.94", "guest_moves_Å": 7.1, "film's_largest_move_Å": 1.3, "lesser_sites_passed": 3}, {"top_eV": 4.11, "neighbours_at_the_top_Å": "O 1.97, O 2.25, O 2.27, O 2.34, Hf 2.52", "next_site_eV": 1.79, "neighbours_there_Å": "O 2.04, O 2.08, O 2.42, O 2.55", "guest_moves_Å": 3.7, "film's_largest_move_Å": 0.4}, {"top_eV": 4.05, "neighbours_at_the_top_Å": "O 2.07, O 2.09, O 2.37, O 2.60", "next_site_eV": 0.74, "neighbours_there_Å": "O 1.97, O 2.04, Hf 2.96", "guest_moves_Å": 3.5, "film's_largest_move_Å": 2.8, "lesser_sites_passed": 9}, {"top_eV": 1.26, "top_is": "a site with next to no barrier beside it", "neighbours_at_the_top_Å": "O 1.98, O 2.00", "next_site_eV": 1.26, "neighbours_there_Å": "O 1.98, O 2.00", "guest_moves_Å": 0.2, "film's_largest_move_Å": 1.2, "lesser_sites_passed": 1}], "film's_bonds_changed_at_the_end": {"broken": {"Hf–O": 17}, "made": {"Hf–O": 15}}, "lasting_change_in_the_film_eV": 1.35}}, "cell 3": {"search": "6 paths that a learned potential proposed, 281 pulls and 12 bands met 101 sites and 29 converged saddles, in 10,397 force calls, of which the last 4,870 gained little or nothing.", "barrier_eV": {"r²SCAN": 3.97, "r²SCAN+rVV10": 4.0, "PBEsol": 3.4, "HSE06": 3.95, "DD-PBE0": 3.98}, "r²SCAN": {"lowest_site": {"film's_bonds_changed": "none", "neighbours_Å": "O 2.01, O 2.02, Hf 3.20", "guest's_Bader_charge_e": 0.44, "cell's_moment_μB": 0, "highest_filled_level": {"over_the_film's_valence_edge_eV": 0.23, "share_on_the_guest": 0.5}, "film's_strain_energy_eV": 0.58, "atoms_within_3.6_Å_of_the_guest_xyz": "O -0.06 1.34 -1.50; O 0.16 -1.54 1.30; O 2.10 -1.86 -0.59; O -2.77 -0.09 -1.05; O 1.92 2.30 0.28; O -0.08 -0.90 -3.00; Hf -1.83 -1.55 -2.12; O -0.24 -2.93 -1.38; O -2.40 -0.60 2.13; Hf 0.30 3.15 -0.78; Hf 2.27 -2.09 1.50; O -2.43 -2.46 -0.24; Hf -0.77 -3.37 0.65; O 2.43 -0.29 -2.54; Hf 0.89 0.96 -3.34"}, "highest_top": {"distance_from_the_lowest_site_Å": 8.5, "film's_bonds_changed_since_then": {"broken": {"Hf–O": 3}, "made": {"Hf–O": 2}}, "neighbours_Å": "O 2.06, O 2.18, O 2.30, O 2.55, Hf 2.62", "guest's_Bader_charge_e": 0.31, "cell's_moment_μB": 0, "highest_filled_level": {"over_the_film's_valence_edge_eV": 0.23, "share_on_the_guest": 0.29}, "lowest_empty_level": {"over_the_film's_valence_edge_eV": 3.66, "share_on_the_guest": 0.23}, "film's_strain_energy_eV": 3.18, "atoms_within_3.6_Å_of_the_guest_xyz": "O 0.01 0.06 2.06; O 0.99 -0.54 -1.87; O -2.06 0.32 -0.97; O -1.43 -2.11 -0.10; Hf 2.02 0.00 1.67; Hf -0.95 0.22 -2.62; O 1.38 2.44 0.10; O 0.06 1.94 -2.05; Hf -0.68 -2.03 1.88; O 1.34 -1.99 1.58; Hf 2.11 1.35 -1.60; Hf -0.57 3.13 -0.50; O -2.43 -0.87 1.95; O 3.26 0.47 0.06; Hf -3.24 -0.92 0.01"}, "hops": [{"top_eV": 3.81, "neighbours_at_the_top_Å": "O 2.02, O 2.16, O 2.29, O 2.47, O 2.60, Hf 2.64, Hf 2.68", "next_site_eV": 0.84, "neighbours_there_Å": "O 2.02, O 2.06", "guest_moves_Å": 5.2, "film's_largest_move_Å": 0.2, "lesser_sites_passed": 2}, {"top_eV": 1.54, "neighbours_at_the_top_Å": "O 2.03, O 2.33, O 2.40, O 2.61, Hf 3.19", "next_site_eV": 0.84, "neighbours_there_Å": "O 1.99, O 2.03, Hf 3.06", "guest_moves_Å": 1.1, "film's_largest_move_Å": 1.2}, {"top_eV": 3.97, "neighbours_at_the_top_Å": "O 2.06, O 2.18, O 2.30, O 2.55, Hf 2.62", "next_site_eV": 2.17, "neighbours_there_Å": "O 1.99, O 2.00, Hf 2.69", "guest_moves_Å": 4.6, "film's_largest_move_Å": 1.1, "lesser_sites_passed": 2}], "film's_bonds_changed_at_the_end": "none", "lasting_change_in_the_film_eV": 0.0}}, "cell 4": {"search": "7 paths that a learned potential proposed, 389 pulls and 10 bands met 129 sites and 41 converged saddles, in 11,057 force calls, of which the last 3,770 gained little or nothing.", "barrier_eV": {"r²SCAN": 2.66, "r²SCAN+rVV10": 2.67, "PBEsol": 2.12, "HSE06": 2.43, "DD-PBE0": 2.47}, "r²SCAN": {"lowest_site": {"film's_bonds_changed": {"broken": {"Hf–O": 8}, "made": {"Hf–O": 9}}, "neighbours_Å": "O 2.02, O 2.03, Hf 2.75", "guest's_Bader_charge_e": 0.41, "cell's_moment_μB": 0, "film's_strain_energy_eV": 1.25, "atoms_within_3.6_Å_of_the_guest_xyz": "O -0.83 -1.14 -1.44; O 0.81 1.40 1.23; O -2.71 -0.08 0.09; Hf 1.60 0.79 -2.09; O 0.77 2.44 -1.21; O -0.50 -2.64 1.18; Hf -0.20 2.97 0.46; O 1.81 -1.41 -2.00; O -1.47 -0.73 2.68; Hf -2.43 -1.81 1.14; O 1.72 -0.49 2.79; O -1.96 2.46 1.31; Hf 0.22 -1.88 2.95; Hf 0.23 -2.61 -2.40"}, "highest_top": {"distance_from_the_lowest_site_Å": 8.2, "film's_bonds_changed_since_then": {"broken": {"Hf–O": 13}, "made": {"Hf–O": 12}}, "neighbours_Å": "O 2.06, O 2.33, O 2.49, O 2.50, Hf 2.80", "guest's_Bader_charge_e": 0.36, "cell's_moment_μB": 0, "highest_filled_level": {"over_the_film's_valence_edge_eV": 0.3, "share_on_the_guest": 0.42}, "lowest_empty_level": {"over_the_film's_valence_edge_eV": 3.63, "share_on_the_guest": 0.32}, "film's_strain_energy_eV": 1.77, "atoms_within_3.6_Å_of_the_guest_xyz": "O 1.92 0.69 0.34; O -1.66 -0.85 -1.39; O -1.72 -0.26 1.78; O 0.90 -2.21 0.76; O -2.03 1.65 -0.78; O 1.06 -0.04 -2.56; Hf -0.90 0.85 -2.51; Hf -2.93 -0.06 0.06; Hf 2.09 1.50 -1.50; Hf -0.38 -1.73 2.40; Hf 2.64 -1.02 1.18; O 0.26 2.57 -1.71; O 1.44 -0.63 2.83; O -1.55 -2.95 1.16; O 0.56 3.36 0.91; O -0.19 1.45 3.28"}, "hops": [{"top_eV": 1.22, "neighbours_at_the_top_Å": "O 2.09, O 2.40, O 2.47, Hf 2.71", "next_site_eV": 0.38, "neighbours_there_Å": "O 2.02, O 2.02, Hf 2.83", "guest_moves_Å": 0.2, "film's_largest_move_Å": 1.4, "lesser_sites_passed": 2}, {"top_eV": 2.42, "neighbours_at_the_top_Å": "O 2.19, O 2.31, O 2.39, O 2.45, O 2.46, Hf 2.72", "next_site_eV": 1.16, "neighbours_there_Å": "O 1.96, O 2.02, Hf 2.75", "guest_moves_Å": 4.2, "film's_largest_move_Å": 2.8, "lesser_sites_passed": 3}, {"top_eV": 1.81, "neighbours_at_the_top_Å": "O 1.95, O 1.99", "next_site_eV": 1.01, "neighbours_there_Å": "O 1.96, O 2.00", "guest_moves_Å": 0.1, "film's_largest_move_Å": 1.6}, {"top_eV": 2.46, "neighbours_at_the_top_Å": "O 2.25, O 2.35, O 2.38, Hf 2.80", "next_site_eV": 1.89, "neighbours_there_Å": "O 2.00, O 2.01", "guest_moves_Å": 2.7, "film's_largest_move_Å": 1.2, "lesser_sites_passed": 3}, {"top_eV": 2.66, "neighbours_at_the_top_Å": "O 2.06, O 2.33, O 2.49, O 2.50, Hf 2.80", "next_site_eV": 1.82, "neighbours_there_Å": "O 2.01, O 2.11", "guest_moves_Å": 2.8, "film's_largest_move_Å": 0.4, "lesser_sites_passed": 1}, {"top_eV": 2.18, "neighbours_at_the_top_Å": "O 2.03, O 2.25, O 2.48, O 2.52, O 2.62", "next_site_eV": 2.12, "neighbours_there_Å": "O 1.99, O 2.09, O 2.52, O 2.53", "guest_moves_Å": 1.0, "film's_largest_move_Å": 0.3}], "film's_bonds_changed_at_the_end": {"broken": {"Hf–O": 14}, "made": {"Hf–O": 14}}, "lasting_change_in_the_film_eV": 0.69}}}, "doubts": ["Some of these results are doubtful; see the notes after them."], "notes_on_the_results": {"doubts": ["In cell 2 the guest leaves the film damaged, so a lower way probably exists, which may be a collective one.", "In cell 4 the guest leaves the film damaged, so a lower way probably exists, which may be a collective one."]}, "run_times": ["further relaxations at one charge, in r²SCAN at the searches' cutoff, in our DFT code, 4 runs (109 atoms): 62 to 90 s each on one H100.", "a stretch of the search for hops, in r²SCAN at the searches' cutoff, in our DFT code, 12 runs (109 atoms): 406 to 2,234 s each on one H100.", "searches for saddles and their ends with a learned potential, and not DFT, 8 runs (109 atoms): 302 to 595 s each on one shared H100.", "saddles from proposed paths, in r²SCAN at the searches' cutoff, in our DFT code, 4 runs (109 atoms): 83 to 146 s each on one H100.", "bands that could complete a lower chain, in r²SCAN at the searches' cutoff, in our DFT code, 6 runs (109 atoms): 23 to 59 s each on one H100.", "single points in r²SCAN, with the search for lower states, in our DFT code, 15 runs (108 to 109 atoms): 89 to 804 s each on 8 vCPUs (AMD EPYC, AMD EPYC 9755, Intel Xeon 6975P-C).", "single points in r²SCAN, then r²SCAN+rVV10, then PBEsol, with the search for lower states, in our DFT code, 11 runs (109 atoms): 133 to 438 s each on 8 vCPUs (AMD EPYC, AMD EPYC 9755, Intel Xeon 6975P-C, Intel Xeon Platinum 8259CL).", "single points in HSE06, then DD-PBE0, with the search for lower states, in our DFT code, 11 runs (109 atoms): 18 to 31 s each on one H100.", "relaxations of the film with the guest taken out, in r²SCAN at the searches' cutoff, in our DFT code, 5 runs (108 atoms): 168 to 555 s each on 4 vCPUs (AMD EPYC, AMD EPYC 9755)."]}